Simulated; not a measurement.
{"formula": "DyAl", "space_group": "Pm-3m", "property": "Bader charges", "method": {"name": "r²SCAN, with Bader's analysis of the density", "program": "our DFT code", "known_error": "In our tests on ten compounds of lanthanides with 4f in the core, our DFT code's charge on the lanthanide was 0.03 to 0.08 e higher than VASP's, and no other element's differed by more."}, "notes": ["A Bader charge is not an oxidation state: in a salt it's usually smaller, and in an alloy it also counts how the atoms share the space.", "Our own script averages the atoms' charges, and gives any maximum of the density on a bond between two like atoms of a non-metal or metalloid to those atoms.", "Electrons between the atoms, as in an electride, count as an atom's unless the density has a maximum there.", "The remaining notes are on the crystal's structure and ground state.", "A real form can lie above another if it is made at high pressure or temperature. DFT can also misrank two forms, as r²SCAN puts rutile above anatase, and hcp Co above bcc.", "Dy is calculated as trivalent, with its 4f electrons held in the core, so their moment and levels are left out. Its PAW file is pslibrary's, regenerated with an added f projector that was set by agreement with VASP."], "structure": {"cell": {"a": 3.583}, "sites": [["Dy", "1a", 0, 0, 0], ["Al", "1b", 0.5, 0.5, 0.5]], "relaxed_in": "r²SCAN", "starting_structure": "a calculated one from the Materials Project"}, "values": {"mean_charges_e": {"Dy": 1.17, "Al": -1.17}, "mean_basin_volumes_Å3": {"Dy": 19.1, "Al": 26.9}}, "ground_state": {"method": "r²SCAN", "program": "our DFT code", "energy_above_hull_meV_per_atom": 37, "magnetic_order_without_4f_moments": "none"}, "notes_on_the_results": {"notes": ["The remaining notes are on the crystal's structure and ground state.", "The crystal lies 37 meV per atom above another structure of this formula, one from the Materials Project in space group Pbcm."]}, "run_times": {"this_property": ["Our DFT code, r²SCAN single point with Bader charges (2 atoms, 4,394 k-points): 5 s on 4 vCPUs (AMD EPYC)."]}}